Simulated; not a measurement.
{"formula": "Mn15Si26", "space_group": "Fddd", "property": "a calculation that gave no result", "of": "the band gap in LAK, TASK, mTASK or HLE17, semilocal stand-ins for a hybrid", "method": {"name": "a meta-GGA made for gaps, starting from the crystal as relaxed in r²SCAN", "program": "VASP 6.6.1", "settings": {"functional": "TASK"}, "in_general": "Each meta-GGA is self-consistent on the ground state's structure and magnetic order, without spin–orbit coupling. Against measured gaps, our mean signed errors for s–p semiconductors and for insulators over 4.5 eV were: TASK +0.1 and −0.5 eV, mTASK +0.4 and +0.5, LAK −0.2 and −2.4, HLE17 −0.3 and −1.7, and r²SCAN −0.6 and −2.5. All were low for oxides with empty d shells, and TASK averaged −0.7 in oxides and fluorides. VASP gives the levels, and our own scripts find the band edges. Any check in GPAW calls Libxc through a wrapper of our own for LAK and HLE17, and makes some of its PAW files afresh."}, "notes": ["Its times may leave out other runs that it had begun."], "structure": {"origin_choice": 2, "cell": {"a": 7.686, "b": 7.747, "c": 64.468}, "sites": [["Mn", "8a", 0.125, 0.125, 0.125], ["Mn", "16g", 0.125, 0.125, 0.058], ["Mn", "16g", 0.125, 0.125, 0.2578], ["Mn", "16g", 0.125, 0.125, 0.3252], ["Mn", "16g", 0.125, 0.125, 0.3899], ["Mn", "16g", 0.125, 0.125, 0.4595], ["Mn", "16g", 0.125, 0.125, 0.5236], ["Mn", "16g", 0.125, 0.125, 0.5927], ["Si", "16f", 0.125, 0.4634, 0.125], ["Si", "32h", 0.042, 0.3704, 0.0089], ["Si", "32h", 0.0473, 0.3605, 0.2771], ["Si", "32h", 0.0581, 0.3469, 0.546], ["Si", "32h", 0.0768, 0.3273, 0.8166], ["Si", "32h", 0.0973, 0.3048, 0.0876], ["Si", "32h", 0.114, 0.2926, 0.3564]], "relaxed_in": "r²SCAN", "starting_structure": "a measured one from the Crystallography Open Database"}, "notes_on_the_results": {"notes": ["It was stopped before it finished."]}, "run_times": {"this_calculation": ["VASP, TASK ground state and band-edge search, including its r²SCAN start, unfinished (82 atoms, 35 k-points, spin-polarised): 13 h on 60 vCPUs (AMD EPYC)."]}}